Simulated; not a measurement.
{"formula": "Li2PbHfF8", "space_group": "I-4", "property": "Bader charges", "method": {"name": "r²SCAN, with Bader's analysis of the density", "program": "our DFT code", "known_error": "In our tests on over 100 crystals, our DFT code's and VASP's mean charges of an element differed by 0.01 e in the median, and by about 0.3 e at most, in perchlorates, where our DFT code's match a calculation with all the electrons."}, "notes": ["A Bader charge is not an oxidation state: in a salt it's usually smaller, and in an alloy it also counts how the atoms share the space.", "Our own script averages the atoms' charges, and gives any maximum of the density on a bond between two like atoms of a non-metal or metalloid to those atoms.", "The values leave out spin–orbit coupling.", "The remaining notes are on the crystal's structure and ground state.", "The gap of a halide in r²SCAN is typically 25 to 35% too narrow, by our tests.", "With spin–orbit coupling a gap in r²SCAN is usually too narrow, so it needn't be nearer the real one than the gap without."], "values": {"mean_charges_e": {"Li": 0.92, "Pb": 1.64, "Hf": 2.94, "F": -0.8}, "mean_basin_volumes_Å3": {"Li": 3.2, "Pb": 19.7, "Hf": 9.2, "F": 14.2}}, "structure": {"cell": {"a": 5.171, "c": 11.134}, "sites": [["Li", "2a", 0, 0, 0], ["Li", "2c", 0, 0.5, 0.25], ["Pb", "2b", 0, 0, 0.5], ["Hf", "2d", 0, 0.5, 0.75], ["F", "8g", 0.1259, 0.2836, 0.9062], ["F", "8g", 0.1866, 0.7885, 0.3104]], "relaxed_in": "r²SCAN", "starting_structure": "a calculated one, made by putting other elements into a structure from the Materials Project or the Crystallography Open Database and relaxing it with the learned potential PET-OMat"}, "ground_state": {"method": "r²SCAN", "program": "our DFT code", "energy_above_hull_meV_per_atom": 12, "magnetic_order": "none"}, "run_times": {"this_property": ["Our DFT code, r²SCAN single point with Bader charges (12 atoms, 245 k-points): 10 s on 4 vCPUs (AMD EPYC)."]}}